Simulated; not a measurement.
{"formula": "Sr2PtAl", "space_group": "Amm2", "property": "relaxed structure and formation energy", "method": {"name": "r²SCAN", "program": "our DFT code", "known_error": "On alloys and other crystals with few anions or none in our tests, it missed measured formation enthalpies by 0.05 eV per atom and volumes by 1.5% on average. Its competing phases and elements may have used any of our builds. Put on one zero, their energies agreed within 0.13 meV per atom in nine of ten, but about one magnetic run in fifty ended in another state."}, "notes": ["A learned potential took the relaxation's first steps, and DFT finished it. No distortion of lower symmetry was looked for, except any that an order of spins or orbitals brings, so the crystal may be unstable against one.", "The values with spin–orbit coupling rest on a further run, with no atom moved. All the others leave it out. In our tests on six compounds, our DFT code and VASP differed by 0.01 eV per atom on average in the coupling's effect on the formation energy.", "The hull is built from a list of measured and predicted phases of these elements, in the same method. Most of those were relaxed by a learned potential and then loosely by DFT, which in a few left the potential's cell as it was.", "In our tests the cohesive energies of 22 transition metals missed by 0.4 eV per atom on average, and a compound carries its elements' errors in proportion.", "The states at the Fermi level are averaged over about 0.1 eV.", "A label such as Sr1 counts that element's sites, in the structure's order.", "The formation energy is relative to fcc Sr (ferromagnetic in r²SCAN, unlike the real metal; the moments lower that metal by about 8 meV per Sr atom), fcc Pt and fcc Al."], "caution": "Some of these results are doubtful; see the notes after them.", "values": {"formation_energy_eV_per_atom": -0.657, "energy_above_hull_meV_per_atom": 72, "cohesive_energy_eV_per_atom": 3.87, "band_gap_eV": 0.0, "states_at_fermi_level_per_eV_per_atom": 0.61, "unenhanced_sommerfeld_coefficient_mJ_per_K2_per_mol_of_atoms": 1.44, "density_g_per_cm3": 5.5, "volume_Å3_per_atom": 29.99, "magnetic_order": "none", "formation_energy_with_spin_orbit_eV_per_atom": -0.639, "band_gap_with_spin_orbit_eV": 0.0, "states_at_fermi_level_with_spin_orbit_per_eV_per_atom": 0.62, "dimensions_of_bonding": 3, "is_polar": true, "nearest_neighbours_Å": {"Pt–Al": 2.46, "Sr–Al": 3.25, "Sr–Pt": 3.31}, "neighbours": {"Sr1": "3 Pt (2 at 3.31 and 1 at 3.43 Å), 4 Al at 3.45 Å and 6 Sr (2 at 3.96 and 4 at 4.04 Å)", "Sr2": "3 Al (2 at 3.25 and 1 at 3.52 Å), 4 Pt at 3.42 Å and 6 Sr (2 at 3.96 and 4 at 4.04 Å)", "Pt": "2 Al at 2.46 Å (125° apart) and 7 Sr (2 at 3.31, 4 at 3.42 and 1 at 3.43 Å)", "Al": "2 Pt at 2.46 Å (125° apart) and 7 Sr (2 at 3.25, 4 at 3.45 and 1 at 3.52 Å)"}, "lowest_mixture_of_other_formulas": [{"formula": "Sr3Pt", "space_group": "P6_322", "share_of_atoms": 0.5, "formation_energy_eV_per_atom": -0.571, "structure_is_from": "OQMD"}, {"formula": "SrPtAl2", "space_group": "Cmcm", "share_of_atoms": 0.5, "formation_energy_eV_per_atom": -0.888, "structure_is_by_analogy": true}], "energy_above_that_mixture_meV_per_atom": 72}, "structure": {"cell": {"a": 4.366, "b": 4.824, "c": 11.393}, "sites": [["Sr", "2a", 0, 0, 0], ["Sr", "2b", 0.5, 0, 0.2902], ["Pt", "2a", 0, 0, 0.6989], ["Al", "2b", 0.5, 0, 0.5995]], "relaxed_in": "r²SCAN", "before_relaxation": {"source": "a calculated one from the Alexandria database", "space_group": "Amm2", "cell": {"a": 4.307, "b": 4.834, "c": 11.553}, "sites": [["Sr", "2a", 0, 0, 0], ["Sr", "2b", 0.5, 0, 0.2898], ["Pt", "2a", 0, 0, 0.7033], ["Al", "2b", 0.5, 0, 0.5971]]}}, "notes_on_the_results": {"notes": ["Another structure of this formula, one from Alexandria in space group Cm, lies 50 meV per atom below the crystal. That structure has a formation energy of −0.707 eV per atom and 34.0 Å³ per atom, and is listed with 4 atoms in its primitive cell. On its own mesh of k-points, that structure's gap is zero in r²SCAN.", "No lower state came from starting with parallel or opposed spins. The first, coarse run had moments, which died in the relaxation."]}, "run_times": {"relaxation_and_ground_state": ["The learned potential PET-MAD, first guess at the structure, which DFT may not use (4 atoms): 11 s on 4 vCPUs (Intel Xeon).", "Our DFT code, r²SCAN single point, 8 runs: from 9 s (4 atoms, 80 k-points, spin-polarised) to 34 s (8 atoms, 128 k-points, spin-polarised, light settings) on 4 vCPUs, summing to 2.5 min.", "Our DFT code, r²SCAN single point (8 atoms, 128 k-points, spin-polarised, light settings): 11 s on 16 vCPUs (Intel Xeon).", "Our DFT code, r²SCAN relaxation, 2 runs (4 atoms): 20 s (336 k-points, spin-polarised, 5 steps) and 26 s (1,760 k-points, 6 steps) on 16 vCPUs (Intel Xeon).", "Our DFT code, r²SCAN single point with band energies (4 atoms, 420 k-points, bands at 304 k-points): 20 s on 4 vCPUs (Intel Xeon).", "Our DFT code, r²SCAN single point with density of states (4 atoms, 1,296 k-points): 51 s on 4 vCPUs (Intel Xeon).", "Our DFT code, r²SCAN+SOC single point with density of states (4 atoms, 1,296 k-points): 40 s on 16 vCPUs (Intel Xeon).", "Together these used 41 vCPU-minutes."]}}